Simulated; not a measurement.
{"step": "SiH3Cl* → SiH2Cl* + H*", "covered_by": "PF3*, 7 in the cell, or 4.4 a nm²", "face": "IrSi(011)", "about": "Part of a network of reactions for the thermal atomic layer deposition of IrSi on itself. The slab was cut from the crystal at rev-vdW-DF2's lattice (a = 5.556, b = 3.295, c = 6.265 Å), and is 7.4 Å thick, with its lowest 50% of atoms held and Si outermost. In rev-vdW-DF2 it had the lowest surface energy, by only 1 to 3%, of 38 endings of 9 low-index faces that aren't polar, each in its smallest cell, at chemical potentials midway between those of the film's equilibria with its two neighbouring solids. In rev-vdW-DF2's tests of this slab with Cl, CO and an adatom, a finer k-mesh than the energies' moved an energy of adsorption by up to 0.03 eV (1.6%), and more held layers by 0.07 eV (4.1%), where the percentages are of those energies' mean size.", "method": "Plane-wave PAW DFT in our DFT code. rev-vdW-DF2 made the structures and vibrations, from starts that learned potentials proposed, and r²SCAN+rVV10, optB88-vdW and RPBE are single points on those structures. optB88-vdW is close kin to rev-vdW-DF2, so their agreement shows little. RPBE has no dispersion, so it binds large fragments too weakly, to the slab and to each other. A star marks what is adsorbed. Energies are electronic, with no zero-point energy unless they say so. PET-MAD ran with D3 dispersion. The slab is Ir48Si48, with its lowest 48 atoms held, in a cell of 1.57 nm² by 25 Å, with a dipole correction. Its k-mesh is 2×2 shifted for structures and 2×2 shifted for energies, which are extrapolated from a Gaussian smearing of 0.2 eV. Each energy had a search for lower electronic states. rev-vdW-DF2's also tested for a magnet, and the other methods have spin only where it found one. In a bond or a structure the slab's atoms are marked (s) and the layer's (l), and z is from the slab's highest atom under the layer alone. Atoms count as bonded within 1.22 times the sum of their covalent radii plus 0.1 Å, and hollows of different stacking aren't told apart. Wavenumbers are with the slab held still, so by the reduced mass the stretch of a bond to one of its atoms is too low, by up to about half where that atom is much the lighter. The layer is held still too, so the stretch of a heavy atom's bond to one of its light atoms can be several times too low. The layer's copies are spectators, and whatever the equation names is added to them. Every structure has that same count, which stay whole on the slab but are arranged anew, and its energy is taken against the layer alone, as its own search arranged it, which needn't be the lowest way. What is added can squeeze the spectators into the rest of a small cell, which can cost more than on a wide face at this coverage. Only a metal atom that is added, bare or in a complex, may bond to spectators, and not if one of its ligands is their like. Any other bond to one counts as another species, and so as another step. Whether such a layer would form, or last at a process's temperature, isn't tested here. Each reactant and product is at its lowest found, in a cell of its own with the whole layer. But SiH3Cl* was sought by landing the free molecule, so a lower form may lie behind a barrier. A path may pass through such a form, and the values still count from the given one.", "the_layer_alone_in_rev-vdW-DF2": {"copies_by_their_bonds": {"P to 1 Ir": 7}}, "search": "The learned potential PET-MAD began 18 scans and 40 guesses with the bonds half made, tried tops in 112 further arrangements of the spectators, and refined the lowest. DFT tried 3 of its lowest paths, and a lower one may exist. Moves between sites, of the spectators too, are taken to be faster than the step.", "known_errors": ["Against 15 barriers of small molecules on Ru, Rh, Ir and NiAl, derived from measurements (three are those of functionals that match molecular beams, one of them RPBE), the mean absolute error was 0.41 eV (46% of the mean size) in rev-vdW-DF2, 0.50 (55%) in r²SCAN+rVV10, 0.35 (39%) in optB88-vdW and 0.16 (18%) in RPBE. On average rev-vdW-DF2 put the 7 from the gas 0.56 eV (77%) too low, the 5 splittings on the surface 0.29 eV (31%) too low and the 3 recombinations 0.28 eV (22%) too high. In rev-vdW-DF2, 29 differences between them of over 0.2 eV (0.87 on average) were 58% off, and 86% had the right sign. So rev-vdW-DF2 missed our pass mark (0.2 eV and 25%, with differences under 50% off and 85% right in sign). RPBE met it. Trends between faces are barely tested. No measured case had a halogen, a precursor or a large ligand, or was on Mo or a silicide.", "That check is of clean faces. Among spectators only two values were checked, water's binding among O on Ru and CO's barrier to burning among O on Rh (with 0.44 of a layer, against the measured 0.5), and the mean absolute error was 0.18 eV (20% of the mean size) in rev-vdW-DF2, 0.33 (37%) in r²SCAN+rVV10, 0.18 (21%) in optB88-vdW and 0.27 (30%) in RPBE. These are too few for a pass.", "A lower arrangement may exist. A fragment that is no step's reactant has seldom had such a start.", "Of 161 random states and tops on covered faces, a search twice as long from another seed found one lower by over 0.1 eV for 29 (18%), by 1.12 eV at most, and only a higher one for 25. It found one for 1 of the 2 that had none.", "In 14 random cases with no spin in the narrower cells, VASP's r²SCAN+rVV10 gave the saddles' heights over their two ends within 0.008 eV of this program's on average (1.0% of their mean size), and 0.04 eV at worst."], "outcome": "The top is a saddle that was converged on DFT's forces, with a negative curvature along its mode. DFT relaxations from its two sides gave the structures before and after it. Those could stop at 0.05 eV/Å, so either may be a shelf and no true minimum.", "top_above_the_reactants_eV": {"covered": {"rev-vdW-DF2": 0.19, "r²SCAN+rVV10": 0.05, "optB88-vdW": 0.3, "RPBE": 0.72, "range": "0.67 eV, 213% of their mean size (0.25 eV without RPBE)"}, "clean": {"rev-vdW-DF2": -0.01, "r²SCAN+rVV10": -0.03, "optB88-vdW": 0.05, "RPBE": 0.08}}, "top_above_the_free_molecule_eV": {"covered": {"rev-vdW-DF2": -0.09, "r²SCAN+rVV10": -0.27, "optB88-vdW": -0.1, "RPBE": 0.97, "range": "1.24 eV, 347% of their mean size (0.18 eV without RPBE)", "signs": "differ, but only by RPBE's"}, "clean": {"rev-vdW-DF2": -0.4, "r²SCAN+rVV10": -0.49, "optB88-vdW": -0.38, "RPBE": 0.28}}, "top_above_the_products_eV": {"covered": {"rev-vdW-DF2": 0.91, "r²SCAN+rVV10": 1.08, "optB88-vdW": 0.77, "RPBE": 0.5, "range": "0.58 eV, 71% of their mean size (0.31 eV without RPBE)"}, "clean": {"rev-vdW-DF2": 1.63, "r²SCAN+rVV10": 1.95, "optB88-vdW": 1.44, "RPBE": 1.48}}, "reaction_energy_eV": {"covered": {"rev-vdW-DF2": -0.72, "r²SCAN+rVV10": -1.02, "optB88-vdW": -0.47, "RPBE": 0.23, "range": "1.25 eV, 205% of their mean size (0.55 eV without RPBE)", "signs": "differ, but only by RPBE's"}, "clean": {"rev-vdW-DF2": -1.65, "r²SCAN+rVV10": -1.98, "optB88-vdW": -1.39, "RPBE": -1.4}}, "rise_of_the_top_from_the_clean_face_eV": {"rev-vdW-DF2": 0.32, "r²SCAN+rVV10": 0.22, "optB88-vdW": 0.28, "RPBE": 0.68, "range": "0.46 eV, 123% of their mean size (0.10 eV without RPBE)", "signs": "agree"}, "rates": {"about": "By transition-state theory, at kT/h over the highest in free energy of the top and the two sides, with no tunnelling, diffusion or count of equivalent paths. Where two fragments meet, a constant is per site, and is to be multiplied by both coverages. The adsorbate's atoms vibrate harmonically on a rigid slab, with imaginary modes and those under 50 cm⁻¹ raised to that, which understates the entropy of what is loosely bound. They leave out the layer's own vibrations and the entropy of its arrangements.", "°C": [200, 300, 400], "forward": {"rev-vdW-DF2_zero_point_change_to_the_top_eV": -0.01, "rev-vdW-DF2_prefactor_over_the_top_at_300_°C_per_s": "8.4e+10", "log10_rate_constant_per_s": {"rev-vdW-DF2": [9.1, 9.4, 9.6], "r²SCAN+rVV10": [10.5, 10.5, 10.6], "optB88-vdW": [7.9, 8.4, 8.7], "RPBE": [3.4, 4.6, 5.5], "range": [7.1, 5.9, 5.1], "range_without_RPBE": [2.6, 2.1, 1.9]}}, "backward": {"rev-vdW-DF2_zero_point_change_to_the_top_eV": 0.01, "rev-vdW-DF2_prefactor_over_the_top_at_300_°C_per_s": "1.4e+13", "log10_rate_constant_per_s": {"rev-vdW-DF2": [3.4, 5.1, 6.3], "r²SCAN+rVV10": [1.6, 3.6, 5.1], "optB88-vdW": [4.9, 6.4, 7.4], "RPBE": [7.8, 8.7, 9.4], "range": [6.2, 5.1, 4.3], "range_without_RPBE": [3.3, 2.8, 2.3]}}, "from_the_gas": {"about": "Of an ideal gas that is trapped at every collision, and then either leaves or takes this step, on 15 sites a nm². It assumes a free way to where the path begins, which may be a ready hole in the layer, so the real chance may be orders of magnitude lower.", "collisions_per_site_and_s_at_10_Pa": [9900.0, 9000.0, 8300.0], "log10_chance_per_collision_if_the_way_in_is_free": {"rev-vdW-DF2": [-3.7, -3.7, -3.7], "r²SCAN+rVV10": [-1.7, -2.1, -2.3], "optB88-vdW": [-3.6, -3.6, -3.6], "RPBE": [-15.0, -13.0, -11.6], "range": [13.3, 10.9, 9.3], "range_without_RPBE": [2.0, 1.6, 1.4]}}}, "in_rev-vdW-DF2": {"apart": {"SiH3Cl*": "it lies clear of the slab", "H*": "H to 2 Ir", "SiH2Cl*": "Si to 1 Ir; Cl to 1 Si"}, "along_the_path": {"before": {"eV_against_the_top_on_the_structures_mesh": -0.09, "parting_Si1–H3_Å": 1.48, "bonded": "no bond to the slab"}, "top": {"eV_against_the_top_on_the_structures_mesh": 0.0, "parting_Si1–H3_Å": 1.61, "bonded": "Si to 1 Ir; H to 1 Ir"}, "after": {"eV_against_the_top_on_the_structures_mesh": -0.49, "parting_Si1–H3_Å": 2.6, "bonded": "Si to 1 Ir and 1 Si; H to 1 Si; H to 2 Ir"}}, "at_the_top": {"bonds_to_the_slab_Å": {"Si1–Ir(s)": [2.79], "H3–Ir(s)": [1.84]}, "own_bonds_Å": {"Si1–H2": 1.49, "Si1–H3": 1.61, "Si1–H4": 1.48, "Si1–Cl5": 2.07}, "bader_charge_e": 0.1, "bader_charges_e": {"Si1": 2.58, "H2": -0.63, "H3": -0.52, "H4": -0.63, "Cl5": -0.71}, "work_function_eV": {"the_layer_alone": 5.32, "with_it": 5.33}, "wavenumbers_cm-1": "23i 56 76 152 202 418 500 628 733 796 877 1253 1419 2137 2199", "to_the_nearest_spectators_Å": ["H2–F(l) 2.36", "H2–F(l) 2.51", "Si1–F(l) 3.07"], "structure_Å": "Si1 0.00 0.00 2.34; H2 -1.49 -0.09 2.28; H3 0.77 -0.81 1.18; H4 0.45 1.39 2.57; Cl5 0.56 -1.07 4.02; Ir(s) 0.35 -0.04 -0.43; F(l) -3.33 -1.40 2.96; F(l) -3.49 1.38 2.66; F(l) 3.07 0.02 2.39"}}, "notes": ["Where a top lies below the reactants or the products, the barrier is only the rise to the higher of those.", "In RPBE the reactant lies above the free molecule at this structure, so barriers and rates from that state mean little there."], "doubts": ["The barrier to getting through the layer from the gas has no estimate here, and may be what limits this step.", "Some of these results are doubtful; see the notes after them."], "notes_on_the_results": {"doubts": ["In rev-vdW-DF2 4 of 5 starts of SiH3Cl* on the clean face didn't stay as they were. The lowest of those became SiH2* + Cl* + H*, 1.95 eV below the given state, which may be short-lived."]}, "run_times": ["a search for a fragment's layers with the learned potential PET-MAD (144 atoms): 4,819 s on 16 vCPUs (AMD EPYC).", "anneals by molecular dynamics, and relaxations with a learned potential, and not DFT (124 atoms): 102 s on one shared H100.", "relaxations with a learned potential, and not DFT (124 atoms): 2 s on one shared H100.", "rev-vdW-DF2 relaxation of a slab in our DFT code, 5 runs (124 atoms): 144 to 393 s each on 16 vCPUs (AMD EPYC).", "rev-vdW-DF2 single point on a slab in our DFT code, with a search for lower electronic states, 3 runs (124 to 129 atoms): 37 to 953 s each on 16 vCPUs (AMD EPYC, Intel Xeon).", "a search for a fragment's poses with the learned potential PET-MAD (101 atoms): 256 s on 16 vCPUs (Intel Xeon).", "a search for a step's saddles with the learned potential PET-MAD, 2 runs (101 to 129 atoms): 1,513 to 3,348 s each on 16 vCPUs (Intel Xeon).", "a search for a fragment's poses among spectators with the learned potential PET-MAD (129 atoms): 452 s on 16 vCPUs (AMD EPYC).", "rev-vdW-DF2 search for a saddle and its ends in our DFT code, with the learned potential PET-MAD choosing the steps (129 atoms): 3,213 s on 16 vCPUs (Intel Xeon).", "r²SCAN+rVV10 single point on a slab in our DFT code, with a search for lower electronic states, 2 runs (124 to 129 atoms): 262 to 289 s each on 16 vCPUs (AMD EPYC, Intel Xeon).", "optB88-vdW single point on a slab in our DFT code, with a search for lower electronic states, 2 runs (124 to 129 atoms): 70 to 134 s each on 16 vCPUs (AMD EPYC, Intel Xeon).", "RPBE single point on a slab in our DFT code, with a search for lower electronic states, 2 runs (124 to 129 atoms): 53 to 100 s each on 16 vCPUs (AMD EPYC, Intel Xeon).", "rev-vdW-DF2 force constants of an adsorbate by finite differences in our DFT code (129 atoms): 753 s on 16 vCPUs (AMD EPYC)."]}